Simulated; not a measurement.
{"title": "First ligand exchange, on α-cristobalite SiO₂(101) with 4.9 single silanols per nm²: BEt₃ binds at O–H and loses Et as C₂H₆", "sort": "first ligand exchange", "process": "Steps of this sort occur in a precursor's half-cycle of atomic layer deposition. These molecules and this surface are one of many combinations that were calculated for comparison, and need not be a working process.", "equation": "O–H* + BEt₃ → O–BEt₂* + C₂H₆", "notation": "A star marks what is bound to the surface. Et is ethyl.", "surface": "α-cristobalite SiO₂(101) with 4.9 single silanols per nm²", "molecules": ["BEt₃, triethylborane", "C₂H₆, ethane"], "series": [{"series": "on several surfaces: BEt₃ binds at X–H and loses Et as C₂H₆", "what_changes": "the surface", "here": "α-cristobalite SiO₂(101) with 4.9 single silanols per nm²"}, {"series": "on α-cristobalite SiO₂(101) with 4.9 single silanols per nm²: MEt₃ binds at O–H and loses Et as C₂H₆", "what_changes": "the central atom M", "here": "B"}, {"series": "on α-cristobalite SiO₂(101) with 4.9 single silanols per nm²: BL₃ binds at O–H and loses L as HL", "what_changes": "the ligand L", "here": "Et"}], "method": {"slab": "The slab was cut from the bulk crystal, with two sheets of tetrahedra. Its lowest layers are held at the bulk's places, and their cut bonds are capped with H. Its top was annealed with the learned potential PET-MAD-S 1.6, and r²SCAN+rVV10 then chose among several forms. The cell has r²SCAN+rVV10's own lattice constants. For this record DFT relaxed all but the 40 held atoms of the slab's 112 (Si₃₂H₁₆O₆₄), in a periodic cell of 12.86 by 12.86 Å at 99° (1.63 nm²) that is 25 Å high. Any DFT that went into making the slab beforehand, as for its lattice constants, was done in our DFT code, another plane-wave PAW code.", "dft": "Plane-wave PAW DFT in VASP 6.6.1, with a cutoff of 500 eV, the Γ point alone, Gaussian smearing of 0.01 eV and a dipole correction. Each gas is one molecule in a box, at the same cutoff. The PAW datasets are VASP's B_GW, C_GW_new, H_GW, O_GW_new and Si, whose projectors are applied in real space on slabs. Structures were converged on r²SCAN+rVV10's own forces, to 0.03 eV/Å unless a doubt says otherwise, by our optimiser, in which a learned potential only chooses the next point. Each energy is then a single point from a fresh start, with its total moment held at a whole number. Where a closed shell on a slab had orbitals that polarise easily, or a narrow gap, a start with opposed moments was tried too, and a triplet if that won, if the gap was narrow or, in r²SCAN+rVV10, if one atom had filled and empty levels close together. A molecule with a small gap was tried at other total moments. Other methods began from r²SCAN+rVV10's moments, and on a slab kept an open shell's total. The lowest state is given, and that search can miss a lower one. The values in HSE06-D3(BJ), rev-vdW-DF2 and RPBE are such single points on r²SCAN+rVV10's structures, and not those methods' own minima or saddles. RPBE has no dispersion term, so can put a state that dispersion binds, as it does a large adsorbed molecule, far too high. Short launches in RPBE start each run, seed its spins, and print the charges of r²SCAN+rVV10's orbitals, which they then hold still. Their energies and forces, of which VASP can warn, aren't used.", "search": "Paths were searched with the potential PET-MAD (PET-MAD-S 1.6, learned from r²SCAN without spin), with D3(BJ) added. From 8 choices of reacting atoms it relaxed 224 poses with the bonds half made, tried to climb from 32 of them to saddles, and drove the bonds from 20 other starts, and found 52 paths, repeats included. The choices were of these sorts: at an OH bonded to one Si, with that group's own hydrogen; at an OH bonded to one Si, with the proton of a neighbour, an OH bonded to one Si. A second learned potential made 189 further searches for saddles and relaxed 200 poses of the adsorbed gas. 4 of the lowest paths were then tried in DFT. The record gives one that runs downhill from the gas if there is one, and otherwise the lowest, preferring those without side reactions. Each saddle has a negative curvature in DFT, and was followed down on both sides. A lower path, or another reaction altogether, may exist. Any barrier between the gas and the path's start wasn't searched for in DFT.", "clusters": "A value “on a cluster” is the slab's in HSE06-D3(BJ), plus the named method's less HSE06-D3(BJ)'s on C6H19BOSi, which is cut from each structure around the reacting atoms, with H on its 3 cut bonds. A gas is its own cluster. Those runs are PySCF's, all-electron and scalar-relativistic (X2C), with density fitting and no counterpoise correction. The functionals are in x2c-TZVPPall with added diffuse functions, and the VV10 and rVV10 terms are evaluated on densities that were converged without them. CCSD(T) is on restricted Hartree–Fock orbitals in x2c-TZVPPall, with a frozen core, and without the empty natural orbitals that MP2 and HSE06 hardly fill. MP2 adds those orbitals and the step to x2c-QZVPPall with diffuse functions, without extrapolating. Whatever the cluster leaves out, such as most of a molecule's binding by dispersion, stays the hybrid's. As a test of the cut, the change from r²SCAN+rVV10 to HSE06-D3(BJ) in the barrier differs by 0.04 eV between cluster and slab, or 4% of that value. In six other cases, ωB97M-V's values on a cluster lay a mean 0.07 eV (6%) from its values on the whole slab in our DFT code, mostly binding more, and 0.19 eV (25%) for one adsorption.", "zero_point_terms": "They are harmonic, from the vibrations of 17 atoms at and around the reacting bonds, with all the others held. Each is for r²SCAN+rVV10's own states, and needn't suit a method whose value is between others. None is given for a value whose free molecule isn't wholly among those atoms. DFT's are from central differences of 0.03 Å, which soften the turning of an X–H, so that a free H₂'s or HF's reads up to about 200i cm⁻¹. "}, "known_errors": ["This sort of step missed our check against measurements. Against 4 measured apparent activation energies, of silanes with silica's OH and of water with Al–CH₃, with zero-point terms added, r²SCAN+rVV10 was off by 0.27 eV on average (31% of their mean size), and too low in 2. On the same structures the error was 0.26 eV (30%) in HSE06-D3(BJ), 0.28 eV (33%) in rev-vdW-DF2, 0.48 eV (56%) in RPBE. Of 5 differences over 0.3 eV between those cases, r²SCAN+rVV10 had the right sign in 3, and was off by 0.45 eV (55%) on average. One reference was measured in supercritical CO₂, and one is our slope through two measured rates. No barrier of a metal precursor, or on a nitride, was checked. As a rough test of energies, one molecule's ligand exchanges in r²SCAN+rVV10 released this share of a whole cycle's measured heat, which includes the film's condensation: 72% for Al₂O₃. These checks, and any counts of repeated searches, are from calculations in our DFT code, another code. On our DFT code's structures for 81 cases, VASP's barriers and energies differed from that code's by a mean 0.016 eV in r²SCAN+rVV10 (1.4% of their mean size), by 0.009 eV or less in HSE06-D3(BJ) and RPBE (under 1%), and by 0.031 eV in rev-vdW-DF2 (3%). In the 38 quickest of 64 cases that were repeated whole, r²SCAN+rVV10's values differed by a median 0.013 eV (1%). But three of those searches ended with another path or site, and had values up to fourfold, or 1.5 eV, apart.", "In 97 random steps of this kind, searched with one potential, a second search with twice the tries found a path more than 0.1 eV lower, or one with no barrier, in 16, where barriers averaged 0.9 eV. Three slower ones hadn't ended, and neither search can find a mechanism that wasn't among its routes.", "In our DFT code, a finer k-mesh moved barriers and reaction energies by under 0.01 eV on average (under 1%), and by 0.17 eV at most.", "Energies are electronic ones, extrapolated to no smearing, with no zero-point, thermal or entropy terms and no spin–orbit coupling. They hold for this slab and coverage, and the slab's size wasn't varied for this case."], "reacting_bonds": {"site_and_mechanism": "at an OH bonded to one Si, with that group's own hydrogen", "bonds_to_form": ["H102–C122", "B113–O98"], "bonds_to_break": ["O98–H102", "B113–C122"]}, "outcome": "One saddle was found on the path.", "values": [{"quantity": "barrier", "definition": "The energy of the saddle less that of the path's start.", "eV": {"r²SCAN+rVV10": 0.97, "CCSD(T) on a cluster": 1.11, "HSE06-D3(BJ)": 0.96, "rev-vdW-DF2": 0.91, "RPBE": 1.11, "ωB97M-V on a cluster": 1.09}, "agreement": "The slab's 3 methods with dispersion span 0.06 eV, or 6% of r²SCAN+rVV10's value.", "zero_point_term_to_add_eV": {"r²SCAN+rVV10": -0.08}}, {"quantity": "saddle's energy from the gas", "definition": "The energy of the saddle less that of the reactants apart. It's negative where the saddle lies below the gas's level.", "eV": {"r²SCAN+rVV10": 0.4, "CCSD(T) on a cluster": 0.53, "HSE06-D3(BJ)": 0.41, "rev-vdW-DF2": 0.41, "RPBE": 1.54, "ωB97M-V on a cluster": 0.51}, "agreement": "The slab's 3 methods with dispersion agree on the sign, and span 0.01 eV, or 2% of r²SCAN+rVV10's value. RPBE, without dispersion, has the same sign as r²SCAN+rVV10."}, {"quantity": "reverse barrier", "definition": "The energy of the saddle less that of the path's end.", "eV": {"r²SCAN+rVV10": 2.32, "CCSD(T) on a cluster": 2.5, "HSE06-D3(BJ)": 2.33, "rev-vdW-DF2": 2.23, "RPBE": 2.41, "ωB97M-V on a cluster": 2.47}, "agreement": "The slab's 3 methods with dispersion span 0.10 eV, or 4% of r²SCAN+rVV10's value.", "zero_point_term_to_add_eV": {"r²SCAN+rVV10": -0.08}}, {"quantity": "largest rise", "definition": "Each method's own largest rise from one state to a later one, between the reactants and the products, among the states that it calculated. In r²SCAN+rVV10 it's from the path's start to the saddle.", "eV": {"r²SCAN+rVV10": 0.97, "CCSD(T) on a cluster": 1.11, "HSE06-D3(BJ)": 0.96, "rev-vdW-DF2": 0.91, "RPBE": 1.54, "ωB97M-V on a cluster": 1.09}, "agreement": "The slab's 3 methods with dispersion span 0.06 eV, or 6% of r²SCAN+rVV10's value.", "zero_point_term_to_add_eV": {"r²SCAN+rVV10": -0.08}}, {"quantity": "adsorption energy", "definition": "The energy of the path's start less that of the reactants apart. It's negative where the gas binds, before it reacts. Only places near the reacting sites were searched.", "eV": {"r²SCAN+rVV10": -0.57, "CCSD(T) on a cluster": -0.59, "HSE06-D3(BJ)": -0.55, "rev-vdW-DF2": -0.5, "RPBE": 0.44, "ωB97M-V on a cluster": -0.59}, "agreement": "The slab's 3 methods with dispersion agree on the sign, and span 0.07 eV, or 12% of r²SCAN+rVV10's value. RPBE, without dispersion, has the opposite sign to r²SCAN+rVV10."}, {"quantity": "reaction energy", "definition": "The energy of the products apart less that of the reactants apart. It's negative where the step releases energy. The surface after was relaxed from this path's end, and may not be in its lowest form.", "eV": {"r²SCAN+rVV10": -1.62, "CCSD(T) on a cluster": -1.69, "HSE06-D3(BJ)": -1.66, "rev-vdW-DF2": -1.56, "RPBE": -1.18, "ωB97M-V on a cluster": -1.68}, "agreement": "The slab's 3 methods with dispersion agree on the sign, and span 0.10 eV, or 6% of r²SCAN+rVV10's value. RPBE, without dispersion, has the same sign as r²SCAN+rVV10."}, {"quantity": "reaction energy to the lowest product found", "definition": "The same equation's energy, to the lowest product of a separate search over sites and conformers, which a learned potential proposed and DFT relaxed. No path to that product was calculated. This case's series take this value. Its route or site, before it relaxed: at an OH bonded to one Si, with that group's own hydrogen. In it O105 is bonded to B113 and Si81; B113 is bonded to O105, C129 and C115.", "eV": {"r²SCAN+rVV10": -1.69, "HSE06-D3(BJ)": -1.7, "rev-vdW-DF2": -1.62, "RPBE": -1.19}, "agreement": "The slab's 3 methods with dispersion agree on the sign, and span 0.08 eV, or 5% of r²SCAN+rVV10's value. RPBE, without dispersion, has the same sign as r²SCAN+rVV10."}, {"quantity": "reaction energy before anything leaves", "definition": "The energy of the path's end less that of the reactants apart.", "eV": {"r²SCAN+rVV10": -1.92, "CCSD(T) on a cluster": -1.98, "HSE06-D3(BJ)": -1.92, "rev-vdW-DF2": -1.82, "RPBE": -0.86, "ωB97M-V on a cluster": -1.96}, "agreement": "The slab's 3 methods with dispersion agree on the sign, and span 0.10 eV, or 5% of r²SCAN+rVV10's value. RPBE, without dispersion, has the same sign as r²SCAN+rVV10."}, {"quantity": "desorption energy of what leaves", "definition": "The energy of the products apart less that of the path's end. It includes the surface's relaxation afterwards, and no barrier to it was searched for.", "eV": {"r²SCAN+rVV10": 0.3, "CCSD(T) on a cluster": 0.28, "HSE06-D3(BJ)": 0.27, "rev-vdW-DF2": 0.26, "RPBE": -0.32, "ωB97M-V on a cluster": 0.29}, "agreement": "The slab's 3 methods with dispersion agree on the sign, and span 0.04 eV, or 13% of r²SCAN+rVV10's value. RPBE, without dispersion, has the opposite sign to r²SCAN+rVV10.", "zero_point_term_to_add_eV": {"r²SCAN+rVV10": -0.03}}], "rate_constants": {"about": "log₁₀ of rates in s⁻¹ over one saddle at one site, by harmonic transition-state theory. Each takes its method's energies, and r²SCAN+rVV10's quantum vibrations of the atoms that the zero-point terms cover, with those under 50 cm⁻¹ raised to that. The spread is that of the methods with dispersion. It isn't the whole error, since tunnelling, other paths, anharmonic motion and the other atoms' entropy are left out. None is given where a barrier is too low for the theory, or from a molecule that the method binds by under 3kT. They haven't been checked against measurements, and aren't rates of growth or etching.", "tables": [{"of": "From the path's start over the saddle. The molecule can desorb instead, so this doesn't rank gases by how readily they react.", "rates": [{"celsius": 100, "log10_per_second": {"r²SCAN+rVV10": 0.1, "CCSD(T) on a cluster": -1.9, "HSE06-D3(BJ)": 0.2, "rev-vdW-DF2": 0.9, "RPBE": null, "ωB97M-V on a cluster": -1.6}, "spread_in_decades": 2.8}, {"celsius": 200, "log10_per_second": {"r²SCAN+rVV10": 2.6, "CCSD(T) on a cluster": 1.1, "HSE06-D3(BJ)": 2.7, "rev-vdW-DF2": 3.2, "RPBE": null, "ωB97M-V on a cluster": 1.2}, "spread_in_decades": 2.1}, {"celsius": 300, "log10_per_second": {"r²SCAN+rVV10": 4.3, "CCSD(T) on a cluster": 3.0, "HSE06-D3(BJ)": 4.3, "rev-vdW-DF2": 4.7, "RPBE": null, "ωB97M-V on a cluster": 3.1}, "spread_in_decades": 1.7}, {"celsius": 400, "log10_per_second": {"r²SCAN+rVV10": 5.4, "CCSD(T) on a cluster": 4.3, "HSE06-D3(BJ)": 5.5, "rev-vdW-DF2": 5.8, "RPBE": null, "ωB97M-V on a cluster": 4.4}, "spread_in_decades": 1.5}]}, {"of": "Backwards from the path's end over the saddle. The molecule can desorb instead, so this doesn't rank gases by how readily they react.", "rates": [{"celsius": 100, "log10_per_second": {"r²SCAN+rVV10": -19.0, "CCSD(T) on a cluster": -21.5, "HSE06-D3(BJ)": -19.2, "rev-vdW-DF2": -17.7, "RPBE": null, "ωB97M-V on a cluster": -21.0}, "spread_in_decades": 3.8}, {"celsius": 200, "log10_per_second": {"r²SCAN+rVV10": -12.7, "CCSD(T) on a cluster": -14.6, "HSE06-D3(BJ)": -12.8, "rev-vdW-DF2": -11.7, "RPBE": null, "ωB97M-V on a cluster": -14.3}, "spread_in_decades": 2.9}, {"celsius": 300, "log10_per_second": {"r²SCAN+rVV10": -8.6, "CCSD(T) on a cluster": -10.2, "HSE06-D3(BJ)": -8.7, "rev-vdW-DF2": -7.8, "RPBE": null, "ωB97M-V on a cluster": -9.9}, "spread_in_decades": 2.4}, {"celsius": 400, "log10_per_second": {"r²SCAN+rVV10": -5.7, "CCSD(T) on a cluster": -7.0, "HSE06-D3(BJ)": -5.8, "rev-vdW-DF2": -5.0, "RPBE": null, "ωB97M-V on a cluster": -6.8}, "spread_in_decades": 2.0}]}]}, "notes": ["HSE06-D3(BJ)'s exact exchange is on VASP's coarser grid (PRECFOCK = Fast). "], "states": {"about": "All of these are r²SCAN+rVV10's, unless a key names another method. An atom's number is its place in the cell, and a bonded neighbour is any atom within about 1.3 times the sum of the covalent radii, which at a saddle can be a mere contact. Energies count from the surface before the step, with any arriving gas far away. An imaginary wavenumber is from DFT's curvature along a direction that the optimiser's model gave, so its size is roughly a lower limit. Stiff vibrations are the harmonic ones above 1300 cm⁻¹, of the atoms around the reacting bonds alone. A slab's gap and edges are those of the whole thin slab at its k-points, surface states and underside included, so they aren't the material's own. Where a molecule has no bound empty level, its LUMO is a state of its box. The dipole is the whole cell's, and is positive where its positive end is on top. Bader's charges are from VASP's smooth valence density, in basins that critic2 found, and in tests lay up to 0.23 e from those of our DFT code (about 6% of Si's, and 10% of H's). ", "in_order": [{"state": "the surface before the step", "is": "a minimum", "lengths_Å": {"O98–H102": 0.97}, "stiff_vibrations_per_cm": [3705], "bonded_neighbours_Å": {"O98": "H102 0.97, Si74 1.63", "H102": "O98 0.97"}, "bader_charges_e": {"O98": -1.49, "H102": 0.69}, "gap_eV": {"r²SCAN+rVV10": 6.71, "HSE06-D3(BJ)": 7.75}, "band_edges_from_the_vacuum_eV": {"r²SCAN+rVV10": {"highest_filled": -8.31, "lowest_empty": -1.59}, "HSE06-D3(BJ)": {"highest_filled": -9.19, "lowest_empty": -1.44}}, "dipole_e_Å": -0.1}, {"state": "the arriving gas", "is": "a molecule of BC₆H₁₅", "lengths_Å": {"B113–C122": 1.57}, "bonded_neighbours_Å": {"B113": "C122 1.57, C129 1.57, C115 1.57", "C122": "H126 1.10, H127 1.10, C121 1.53, B113 1.57"}, "bader_charges_e": {"B113": 1.97, "C122": -0.62}, "homo_lumo_gap_eV": {"r²SCAN+rVV10": 5.99, "HSE06-D3(BJ)": 6.82}}, {"state": "the path's start", "is": "a minimum", "energy_eV": -0.57, "lengths_Å": {"H102–C122": 2.8, "B113–O98": 2.42, "O98–H102": 0.97, "B113–C122": 1.58}, "bonded_neighbours_Å": {"O98": "H102 0.97, Si74 1.63", "H102": "O98 0.97", "B113": "C122 1.58, C115 1.58, C129 1.58", "C122": "H126 1.10, H127 1.11, C121 1.53, B113 1.58"}, "bader_charges_e": {"O98": -1.48, "H102": 0.68, "B113": 1.98, "C122": -0.6, "sum over the atoms from the gas": 0.0}, "gap_eV": {"r²SCAN+rVV10": 5.11, "HSE06-D3(BJ)": 5.99}, "dipole_e_Å": -0.08}, {"state": "the saddle", "is": "a saddle", "energy_eV": 0.4, "lengths_Å": {"H102–C122": 1.42, "B113–O98": 1.73, "O98–H102": 1.21, "B113–C122": 1.76}, "angles_deg": {"O98–H102–C122": 155, "B113–C122–H102": 53, "H102–O98–B113": 56, "C122–B113–O98": 95}, "imaginary_wavenumber_per_cm": 1201, "bonded_neighbours_Å": {"O98": "H102 1.21, Si74 1.62, B113 1.73", "H102": "O98 1.21, B113 1.46", "B113": "H102 1.46, C115 1.58, C129 1.59, C122 1.76, O98 1.73", "C122": "H127 1.10, H126 1.10, C121 1.53, B113 1.76"}, "bader_charges_e": {"O98": -1.49, "H102": 0.47, "B113": 1.99, "C122": -0.59}, "gap_eV": {"r²SCAN+rVV10": 5.55, "HSE06-D3(BJ)": 6.4}, "dipole_e_Å": 0.11}, {"state": "the path's end", "is": "a minimum", "energy_eV": -1.92, "lengths_Å": {"H102–C122": 1.09, "B113–O98": 1.38, "O98–H102": 2.76, "B113–C122": 3.27}, "bonded_neighbours_Å": {"O98": "B113 1.38, Si74 1.62", "H102": "C122 1.09", "B113": "O98 1.38, C129 1.57, C115 1.57", "C122": "H126 1.09, H127 1.09, H102 1.09, C121 1.52"}, "bader_charges_e": {"O98": -1.62, "H102": -0.02, "B113": 2.1, "C122": 0.13}, "gap_eV": {"r²SCAN+rVV10": 5.49, "HSE06-D3(BJ)": 6.4}, "dipole_e_Å": 0.04}, {"state": "the surface after the step", "is": "a minimum", "lengths_Å": {"B113–O98": 1.38}, "stiff_vibrations_per_cm": [1337, 1412, 1435, 2950, 2973, 3016, 3068], "bonded_neighbours_Å": {"O98": "B113 1.38, Si74 1.62", "B113": "O98 1.38, C129 1.57, C115 1.57"}, "bader_charges_e": {"O98": -1.61, "B113": 2.1}, "gap_eV": {"r²SCAN+rVV10": 5.5, "HSE06-D3(BJ)": 6.38}, "band_edges_from_the_vacuum_eV": {"r²SCAN+rVV10": {"highest_filled": -6.91, "lowest_empty": -1.41}, "HSE06-D3(BJ)": {"highest_filled": -7.63, "lowest_empty": -1.25}}, "dipole_e_Å": 0.04}, {"state": "the leaving gas", "is": "a molecule of C₂H₆", "lengths_Å": {"H102–C122": 1.09}, "bonded_neighbours_Å": {"H102": "C122 1.09", "C122": "H127 1.09, H102 1.09, H126 1.09, C121 1.52"}, "bader_charges_e": {"H102": -0.05, "C122": 0.13}, "homo_lumo_gap_eV": {"r²SCAN+rVV10": 8.33, "HSE06-D3(BJ)": 8.75}}]}, "structures": {"about": "Positions in Å of the reacting groups and the atoms that hold them, with the vacuum along +z. The slab is periodic in its plane, so two bonded atoms may be printed a cell apart. The minima and saddles are r²SCAN+rVV10's.", "the path's start": "Si74 1.21 10.64 12.36; O98 1.49 11.25 13.84; H102 2.43 11.31 14.10; B113 0.59 10.63 16.01; C114 -1.33 9.09 16.67; C115 -0.65 9.81 15.49; H116 -2.22 8.54 16.35; H117 -0.65 8.38 17.14; H118 -1.65 9.80 17.44; H119 -0.36 9.06 14.74; H120 -1.39 10.46 15.00; C121 2.22 8.54 15.81; C122 1.90 9.89 16.46; H123 3.09 8.05 16.27; H124 2.46 8.67 14.75; H125 1.38 7.85 15.87; H126 2.78 10.55 16.40; H127 1.76 9.74 17.55; C128 1.59 12.99 16.75; C129 0.36 12.14 16.40; H130 2.33 12.97 15.94; H131 1.34 14.03 16.95; H132 2.11 12.60 17.63; H133 -0.23 12.63 15.61; H134 -0.32 12.13 17.27", "the saddle": "Si74 1.17 10.60 12.42; O98 1.35 11.17 13.93; H102 1.95 10.55 14.77; B113 0.70 10.77 15.48; C114 -1.08 9.25 16.63; C115 -0.58 9.86 15.32; H116 -2.01 8.68 16.48; H117 -0.35 8.56 17.07; H118 -1.29 10.02 17.38; H119 -0.42 9.05 14.59; H120 -1.38 10.48 14.90; C121 2.26 8.39 15.61; C122 2.11 9.86 16.01; H123 2.87 7.85 16.35; H124 2.77 8.29 14.65; H125 1.30 7.89 15.54; H126 3.08 10.36 16.06; H127 1.74 9.94 17.04; C128 1.89 12.93 16.46; C129 0.59 12.16 16.24; H130 2.51 12.96 15.54; H131 1.73 13.95 16.81; H132 2.53 12.44 17.20; H133 -0.12 12.77 15.66; H134 0.10 12.00 17.21", "the path's end": "Si74 1.14 10.59 12.38; O98 1.23 11.26 13.85; H102 2.85 9.41 15.09; B113 0.67 11.00 15.09; C114 -0.74 9.39 16.66; C115 -0.37 9.83 15.25; H116 -1.49 8.60 16.65; H117 0.13 9.01 17.21; H118 -1.15 10.23 17.24; H119 -0.04 8.97 14.65; H120 -1.29 10.17 14.73; C121 2.49 7.43 15.92; C122 2.96 8.88 16.05; H123 2.61 6.89 16.86; H124 3.07 6.90 15.16; H125 1.44 7.37 15.63; H126 4.01 8.93 16.34; H127 2.38 9.42 16.80; C128 2.41 12.67 16.14; C129 1.03 12.02 16.23; H130 2.69 12.91 15.10; H131 2.50 13.57 16.75; H132 3.19 11.98 16.46; H133 0.24 12.79 16.16; H134 0.88 11.58 17.22"}, "run_times": ["search for the step's paths with the learned potential PET-MAD and D3(BJ) (134 atoms): 5,825 s on 16 vCPUs (AMD EPYC).", "first guesses at the step's saddles with the learned potential PET-MAD and D3(BJ) (134 atoms): 600 s on 16 vCPUs (AMD EPYC).", "searches for saddles and their ends with a learned potential, and not DFT, 3 runs (134 atoms): 38 to 180 s each on one shared H100.", "relaxations with a learned potential, and not DFT, 2 runs (126 to 134 atoms): 39 to 41 s each on one shared H100.", "checks of the proposed structures with the learned potential PET-MAD and D3(BJ), 2 runs (134 atoms): 115 to 254 s each on 8 vCPUs (AMD EPYC).", "search for the lowest product with the learned potential PET-MAD and D3(BJ) (134 atoms): 827 s on 16 vCPUs (AMD EPYC).", "single points of a molecule or a capped cluster in HSE06-D3(BJ), ωB97M-V, r²SCAN+rVV10, in a triple-zeta basis, in PySCF, 7 runs (6 to 28 atoms): 27 to 224 s each on 8 vCPUs (AMD EPYC).", "CCSD(T) of a molecule or a capped cluster in a triple-zeta basis, with MP2 in a quadruple-zeta one, in PySCF, 3 runs (6 to 22 atoms): 12 to 309 s each on 8 vCPUs (AMD EPYC).", "CCSD(T) of a molecule or a capped cluster in a triple-zeta basis, with MP2 in a quadruple-zeta one, in PySCF, 4 runs (20 to 28 atoms): 184 to 1,207 s each on 16 vCPUs (AMD EPYC, Intel Xeon)."]}